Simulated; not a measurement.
{"formula": "Pd2MnSb", "space_group": "Fm-3m", "property": "magnetic ground state among collinear orders", "method": {"name": "r²SCAN", "program": "dft", "known_error": "On metals of V to Ni other than oxides and halides in our tests, it told rightly whether a magnet has a net moment or is an antiferromagnet in 82 of 96, made strong magnets' net moments 14% too large on average, and gave moments to 13 of 22 that have no magnetic order. Its competing phases and elements may have used any of our builds. Put on one zero, their energies agreed within 0.13 meV per atom in nine of ten, but about one magnetic run in fifty ended in another state."}, "notes": ["The moments are spins alone, and a site's is that within a sphere whose radius is about 0.4 of its atom's shortest bond.", "The values with spin–orbit coupling rest on a further run, with no atom moved and the spins started along c. All the others leave it out.", "Moments that are too large can reverse the polarisation's sign, as they do in iron.", "In our tests r²SCAN made most magnetic metals' net moments too large, a few by over half. A weak moment can be several times too large, and even a large one may not be real."], "caution": "Some of these results are doubtful; see the notes after them.", "structure": {"cell": {"a": 6.439}, "sites": [["Pd", "8c", 0.25, 0.25, 0.25], ["Mn", "4a", 0, 0, 0], ["Sb", "4b", 0.5, 0.5, 0.5]], "relaxed_in": "r²SCAN", "starting_structure": "a measured one from the Crystallography Open Database"}, "values": {"magnetic_order": "ferromagnetic", "kind_of_order_is_decided_in_this_method": true, "net_moment_μB_per_formula_unit": 4.46, "magnetisation_T": 0.78, "site_moments_μB": {"Pd": 0.07, "Mn": 4.26}, "spin_polarisation_at_fermi_level_percent": -8, "with_spin_orbit": {"sizes_of_spin_moments_μB": {"Mn": 4.26}, "net_spin_moment_μB_per_formula_unit": 4.48}, "without_it_on_the_same_k_points": {"sizes_of_spin_moments_μB": {"Mn": 4.26}, "net_spin_moment_μB_per_formula_unit": 4.48}, "list_of_orders": [{"order": "parallel spins", "energy_meV_per_magnetic_atom": 0}, {"order": "spins opposed in 1/4 of the Mn–Mn pairs at 4.55 Å and half at 6.44 Å", "energy_meV_per_magnetic_atom": 24}, {"order": "spins opposed in 2/3 of the Mn–Mn pairs at 4.55 Å and none at 6.44 Å", "energy_meV_per_magnetic_atom": 33}, {"order": "spins opposed in 2/3 of the Mn–Mn pairs at 4.55 Å and 1/3 at 6.44 Å", "energy_meV_per_magnetic_atom": 52}]}, "measured": ["The measured magnetic order is ferromagnetic, on a chemically ordered alloy (Webster and Tebble, Philosophical Magazine, 1967).", "The measured net moment is 4.4 μB per formula unit (Webster and Tebble, Philosophical Magazine, 1967).", "A real order can be non-collinear, or repeat over a longer distance than any of the few arrangements that are calculated.", "A measured moment includes the orbital part, which a calculation without spin–orbit coupling leaves out.", "Measured: saturation moment per atom 1.1 μB (L2_1 Heusler)."], "ground_state": {"method": "r²SCAN", "program": "dft", "energy_above_hull_meV_per_atom": 40}, "notes_on_the_results": {"notes": ["By their coarse meshes of k-points, the list's energies can be several meV off.", "The polarisation is averaged over about 0.1 eV, and is negative since it favours the minority spin.", "This is the lowest state found from five collinear starts. The list's distances and energies, per Mn, are from rougher runs with fewer k-points, on the structure relaxed from parallel spins. With the two compared states relaxed and with the full k-points, the best other state (spins opposed in 2/3 of the pairs at 4.55 Å and none at 6.44 Å) lies 24 meV per Mn higher. The list leaves out further states, from +56 up.", "The best other state, which lay at +33 meV per Mn in the rougher runs, has relaxed into a structure that differs from the ground state's by a strain of up to 6.3%. A start with parallel spins that is relaxed from there reaches no clearly lower form."]}}